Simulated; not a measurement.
{"formula": "SrCa3Te4", "space_group": "Cmmm", "property": "point defect", "of": {"defect": "I on Te's site", "site": ["Te", "4i", 0, 0.2543, 0]}, "method": {"name": "HSE06 supercell at one k-point, with the atoms held where r²SCAN+rVV10 left them after a search in PBEsol, and corrected for its size", "program": "VASP 6.6.1, with our DFT code for the band gap and the permittivities, and pydefect 0.10.1 for the correction"}, "notes": ["Charges from +1 to −1 were calculated, in a supercell of 48 atoms whose images lie 12.0 Å apart. There, at one mean-value k-point, away from Γ, VASP relaxed eleven defect structures with PBEsol, and then, with r²SCAN+rVV10, the best at each charge that the defect held. A relaxation stops, often at its first step in the second functional, once it is predicted to gain under 4 meV more in the first or 8 meV in the second, and that gain is counted. One that runs out of steps may have up to 50 meV left. The size correction (after Kumagai and Oba) uses a static permittivity of 11.2. Of two sites it is on the one that is lowest at a charge of +1, by 0.00 eV in PBEsol. Its other charges were started only there, and on another site its levels may differ.", "Only the nearest neighbours are listed, so longer bonds may be left out.", "A shallow level's depth isn't the hybrid's own, since the model takes its mass and permittivity from the study in r²SCAN.", "The remaining notes are on the crystal's structure and ground state.", "The gap in r²SCAN+rVV10 is typically 20 to 30% too narrow, by our tests.", "With spin–orbit coupling a gap in r²SCAN+rVV10 is usually too narrow, so it needn't be nearer the real one than the gap without."], "caution": "Some of these results are doubtful; see the notes after them.", "structure": {"cell": {"a": 9.095, "b": 12.858, "c": 4.545}, "sites": [["Sr", "2a", 0, 0, 0], ["Ca", "2b", 0.5, 0, 0], ["Ca", "4f", 0.25, 0.25, 0.5], ["Te", "4h", 0.2586, 0, 0.5], ["Te", "4i", 0, 0.2543, 0]], "relaxed_in": "r²SCAN+rVV10", "starting_structure": "a calculated one from the Alexandria database"}, "values": {"host_band_gap_eV": 2.31, "stable_charges": [1, 0], "transition_levels": [{"charges": "+1/0", "above_valence_band_eV": 2.27, "below_conduction_band_eV": 0.04, "kind": "shallow donor"}]}, "ground_state": {"method": "r²SCAN+rVV10", "program": "our DFT code", "energy_above_hull_meV_per_atom": 9, "magnetic_order": "none"}, "notes_on_the_results": {"notes": ["VASP then ran HSE06 on two of the defect's structures and on the perfect cell, with the atoms held. Those are the states that were stable in r²SCAN or might become so, and the hybrid hasn't tested any other charge. The valence-band top is the perfect cell's highest level, moved by r²SCAN's step from its k-point to the true top, and the gap of 2.3 eV is HSE06's by our DFT code. These values leave out spin–orbit coupling, which narrows the ground state's gap by 0.27 eV.", "As the Fermi level rises through the gap, the defect's charge goes from +1 to 0. (+1/0) is shallow: no deeper state of its electron was found, and a hydrogen-like model with a calculated band mass of 0.39 free-electron masses binds it by roughly 0.042 eV. No negative state was found to be stable in the gap.", "Counting from the valence-band top, the study from r²SCAN+rVV10's energies, in the same gap, has (+1/0) shallow, about 0.042 eV from the conduction-band bottom by a hydrogen-like model.", "At a charge of +1, it has 5 Ca at 3.27 to 3.40 Å and 1 Sr at 3.36 Å, where Te had 5 Ca at 3.16 to 3.22 Å and 1 Sr at 3.27 Å.", "In HSE06 some of the charge is in a band at a charge of 0, so that state is left out.", "At a charge of −1 the extra electrons spread widely from each of the search's usual starting structures that settled in PBEsol, whose conduction band lies too low. So four distorted starting structures were relaxed again at a k-point where that band lies 0.60 eV higher. None gave a settled structure with those electrons localised in the gap. A DX centre isn't ruled out.", "These further numbers aren't settled. A state at a charge of 0 isn't counted, since some of the charge is in a band. If it is counted, then by HSE06's own states, at +1 and 0, (+1/0) lies 0.05 eV inside the conduction band. The energy of so spread an electron depends on the cell. At its one k-point, the perfect crystal's lowest empty level lies 0.28 eV above the conduction-band bottom, and the electron gains up to 0.08 eV by exchange with itself."], "on_the_method": {"known_error": "Twenty donors' levels were 0.13 eV from measured ones on average, but the eight deeper than 0.1 eV were 0.3 off and the worst 1.2."}}, "run_times": {"this_property": ["Our DFT code, r²SCAN single point, 2 runs (8 atoms): 9 s (32 k-points) and 18 s (128 k-points) on 4 vCPUs (AMD EPYC).", "Our DFT code, r²SCAN single point with band energies, 2 runs (8 atoms, 32 k-points): 10 s (bands at 15 k-points) and 16 s (bands at 63 k-points) on 4 vCPUs (AMD EPYC).", "Our DFT code, HSE06 single point with band energies (8 atoms, 45 k-points, bands at 1 k-point): 47 s on 16 vCPUs (Intel Xeon).", "Our DFT code, r²SCAN single point with band energies (8 atoms, 105 k-points, bands at 4 k-points): 10 s on 4 vCPUs (Intel Xeon).", "Our DFT code, r²SCAN DFPT Γ-point phonons, permittivity and Born charges with their ground state (8 atoms, 54 k-points, further k-points of its own for the field's response): 1.9 min on 16 vCPUs (Intel Xeon).", "pydefect, finite-size charge corrections, 11 runs: 2 to 5 s each on 4 vCPUs, summing to 26 s.", "Its runs, timed or not, include those on the perfect crystal, and the semilocal search for the defect's structures."]}}